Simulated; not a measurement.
{"formula": "Ta5VFe4", "space_group": "P4/mmm", "property": "relaxed structure and formation energy", "method": {"name": "r²SCAN", "program": "our DFT code", "known_error": "On magnetic metals in our tests, it missed measured formation enthalpies by 0.08 eV per atom and volumes by 2% on average. Its competing phases and elements may have used any of our builds. Put on one zero, their energies agreed within 0.13 meV per atom in nine of ten, but about one magnetic run in fifty ended in another state."}, "notes": ["A learned potential took the relaxation's first steps, and DFT finished it. No distortion of lower symmetry was looked for, except any that an order of spins or orbitals brings, so the crystal may be unstable against one.", "The values with spin–orbit coupling rest on a further run, with no atom moved and the spins started along c. All the others leave it out. In our tests on six compounds, our DFT code and VASP differed by 0.01 eV per atom on average in the coupling's effect on the formation energy.", "The hull is built from a list of measured and predicted phases of these elements, in the same method. Most of those were relaxed by a learned potential and then loosely by DFT, which in a few left the potential's cell as it was.", "In our tests the cohesive energies of 22 transition metals missed by 0.4 eV per atom on average, and a compound carries its elements' errors in proportion.", "The states at the Fermi level are averaged over about 0.1 eV.", "A label such as Ta1 counts that element's sites, in the structure's order.", "The formation energy is relative to bcc Ta, bcc V and ferromagnetic bcc Fe.", "Our list of phases has no other structure of this formula, so none was compared.", "r²SCAN puts the magnetic metals Cr, Fe and Co too low in energy beside many of their compounds, so one that has been made can seem unstable, most of all where that element is among its competing phases. In our tests, the formation energies of CoSb, Co₂P, Zr₂Co, HfCo₂, FeGe, FeSi and Cr₃Si lay about 0.1 to 0.2 eV per atom above measured ones, but those of Pt's alloys with Cr or Fe (CrPt₃, FePt, FePt₃ and Fe₃Pt) lay about as far below.", "r²SCAN can give a metal moments that are too large, or that the real one lacks, and can choose the wrong order."], "caution": "Some of these results are doubtful; see the notes after them.", "structure": {"cell": {"a": 3.071, "c": 15.525}, "sites": [["Ta", "1a", 0, 0, 0], ["Ta", "2g", 0, 0, 0.1971], ["Ta", "2g", 0, 0, 0.3943], ["V", "1d", 0.5, 0.5, 0.5], ["Fe", "2h", 0.5, 0.5, 0.0991], ["Fe", "2h", 0.5, 0.5, 0.2948]], "relaxed_in": "r²SCAN", "before_relaxation": {"source": "a calculated one from the Alexandria database", "space_group": "P4/mmm", "cell": {"a": 3.078, "c": 15.474}, "sites": [["Ta", "1a", 0, 0, 0], ["Ta", "2g", 0, 0, 0.1972], ["Ta", "2g", 0, 0, 0.396], ["V", "1d", 0.5, 0.5, 0.5], ["Fe", "2h", 0.5, 0.5, 0.1002], ["Fe", "2h", 0.5, 0.5, 0.2954]]}}, "values": {"formation_energy_eV_per_atom": -0.044, "energy_above_hull_meV_per_atom": 61, "cohesive_energy_eV_per_atom": 6.35, "band_gap_eV": 0.0, "states_at_fermi_level_per_eV_per_atom": 0.7, "unenhanced_sommerfeld_coefficient_mJ_per_K2_per_mol_of_atoms": 1.66, "density_g_per_cm3": 13.37, "volume_Å3_per_atom": 14.64, "magnetic_order": "ferrimagnetic", "kind_of_order_is_decided_in_this_method": false, "net_moment_μB_per_formula_unit": 2.49, "formation_energy_with_spin_orbit_eV_per_atom": -0.057, "band_gap_with_spin_orbit_eV": 0.0, "states_at_fermi_level_with_spin_orbit_per_eV_per_atom": 0.71, "dimensions_of_bonding": 3, "is_polar": false, "nearest_neighbours_Å": {"Ta–Fe": 2.65, "Ta–V": 2.72}, "neighbours": {"Ta1": "8 Fe at 2.66 Å and 6 Ta (2 at 3.06 and 4 at 3.07 Å)", "Ta2": "8 Fe at 2.65 Å and 6 Ta (2 at 3.06 and 4 at 3.07 Å)", "Ta3": "4 Fe at 2.66 Å, 4 V at 2.72 Å and 6 Ta (1 at 3.06, 4 at 3.07 and 1 at 3.28 Å)", "V": "8 Ta at 2.72 Å and 4 V at 3.07 Å", "Fe1": "8 Ta (4 at 2.65 and 4 at 2.66 Å) and 6 Fe (1 at 3.04, 4 at 3.07 and 1 at 3.08 Å)", "Fe2": "8 Ta (4 at 2.65 and 4 at 2.66 Å) and 5 Fe (1 at 3.04 and 4 at 3.07 Å)"}, "shortest_distances_of_other_pairs_Å": {"V–Fe": 3.19}, "lowest_mixture_of_other_formulas": [{"formula": "Ta2VFe3", "space_group": "P6_3/mmc", "share_of_atoms": 0.6, "formation_energy_eV_per_atom": -0.139, "structure_is_by_analogy": true}, {"formula": "Ta7Fe6", "space_group": "R-3m", "share_of_atoms": 0.217, "formation_energy_eV_per_atom": -0.089, "structure_is_from": "the Materials Project"}, {"formula": "Ta", "space_group": "P-42_1m", "share_of_atoms": 0.183, "formation_energy_eV_per_atom": -0.01, "lies_below_the_elements_reference": true, "structure_is_from": "the Materials Project"}], "energy_above_that_mixture_meV_per_atom": 61}, "notes_on_the_results": {"notes": ["The magnetic order is undecided, since the lowest states are too close to rank with confidence."]}, "run_times": {"relaxation_and_ground_state": ["The learned potential PET-OMat, first guess at the structure, which DFT may not use (10 atoms): 15 s on 4 vCPUs (AMD EPYC).", "Our DFT code, r²SCAN single point, 3 runs (10 atoms, spin-polarised): from 31 s (64 k-points) to 4.9 min (256 k-points, light settings) on 4 vCPUs (AMD EPYC), summing to 6.1 min.", "Our DFT code, r²SCAN relaxation, 5 runs (spin-polarised): from 19 s (10 atoms, 288 k-points, 5 steps) to 70 s (10 atoms, 576 k-points, 6 steps) on 16 vCPUs (AMD EPYC), summing to 3.5 min.", "Our DFT code, r²SCAN single point, 12 runs (10 atoms): from 12 s (256 k-points, light settings) to 2.3 min (256 k-points, spin-polarised, light settings) on 4 vCPUs (AMD EPYC), summing to 8.2 min.", "Our DFT code, r²SCAN single point, 24 runs (spin-polarised): from 11 s (20 atoms, 128 k-points, light settings) to 41 s (40 atoms, 64 k-points, light settings) on 16 vCPUs (AMD EPYC), summing to 7.2 min.", "Our DFT code, r²SCAN single point with band energies (10 atoms, 576 k-points, bands at 162 k-points, spin-polarised): 20 s on 16 vCPUs (AMD EPYC).", "Our DFT code, r²SCAN single point with density of states (10 atoms, 162 k-points, 1,296-point k-mesh for the density of states, spin-polarised): 18 s on 16 vCPUs (AMD EPYC).", "Our DFT code, r²SCAN+SOC single point with density of states (10 atoms, 162 k-points, 1,296-point k-mesh for the density of states): 41 s on 16 vCPUs (AMD EPYC).", "Together these used 4.2 vCPU-hours."]}}